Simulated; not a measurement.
{"formula": "NbAu2", "space_group": "P6/mmm", "property": "vacancy", "of": {"defect": "Au vacancy", "charge": 0}, "method": {"name": "r²SCAN supercell, relaxed in a fixed cell", "program": "dft", "known_error": "In 25 pure metals the vacancy's energy was 0.3 eV from the measured one on average and up to 1.1 eV off; no alloy or metallic compound was checked, and of magnetic compounds only two oxides, whose O vacancies were 0.3 and 0.9 eV too high."}, "notes": ["It is in a supercell of 48 atoms that repeats every 9.3 Å.", "In the compound the chemical potential of Au is at most its element's, and wherever it is lower, the vacancy costs less by as much.", "The values leave out spin–orbit coupling."], "caution": "The crystal's structure or ground state is in some doubt; see the notes after the results.", "values": {"formation_energy_with_its_atom_put_in_its_element_eV": 1.21, "the_same_with_no_atom_moved_eV": 1.89, "element_as": "fcc Au (space group Fm-3m)", "change_of_net_moment_muB": 0.0}, "structure": {"cell": {"a": 4.662, "c": 2.743}, "sites": [["Nb", "1a", 0, 0, 0], ["Au", "2d", "1/3", "2/3", 0.5]], "relaxed_in": "r²SCAN", "starting_structure": "a measured one from the Crystallography Open Database"}, "ground_state": {"method": "r²SCAN", "program": "dft", "energy_above_hull_meV_per_atom": 0, "magnetic_order": "none"}, "notes_on_the_results": {"notes": ["Relaxing moves the nearest atoms: 5 Au by 0.24 Å inwards on average; 6 Nb by 0.01 Å inwards on average.", "The vacancy is set against the supercell relaxed without it, which lies 0.02 eV above the undistorted crystal. A learned potential (PET-OMat) gave DFT its first guess, and found no other low minimum by pushing the atoms around this vacancy.", "The remaining notes are on the crystal's structure and ground state.", "Learned potentials relaxed some other structures of this formula and put them higher, and DFT didn't calculate them, so one may still be lower."]}, "run_times": {"this_property": ["The learned potential PET-OMat, relaxations of a supercell with a vacancy (47 atoms, 1 defect position): 23 s on 16 vCPUs (Intel Xeon).", "r²SCAN relaxation in a fixed cell, 3 runs (3×3×3 k-mesh): from 3.1 min (48 atoms, 4 steps) to 7.8 min (47 atoms, spin-polarised, 3 steps) on 16 vCPUs, summing to 17 min.", "r²SCAN single point, 7 runs: from 2.0 min (48 atoms, 294 k-points) to 35 min (47 atoms, 294 k-points, spin-polarised) on 16 vCPUs, summing to 86 min.", "r²SCAN single point, 2 runs (3 atoms): 1 s (432 k-points) and 5 s (4,704 k-points) on 4 vCPUs (AMD EPYC).", "Together these used 27 vCPU-hours.", "Its runs, timed or not, include those on the perfect crystal, but not any shared ones behind its element's energy."]}}